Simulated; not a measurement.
{"series": "Ions by the loss of F from MF3(thf), in the gas", "what_changes": "the central atom, M", "about": "These values are gathered from the members' own records, and the series may have further members that aren't given here. A pair of members is compared in the methods that have both. The methods disagree on it if two put it in opposite orders, each by more than any stated margin, and it's otherwise too close to tell if one is within that margin. Signs are counted likewise. A percentage is null where the mean size is within the margin. Agreement between methods doesn't show that they're right.", "quantities": [{"quantity": "the threshold at 0 K of dissociative attachment, with the electron on what is lost, in eV", "methods_and_checks": ["A threshold is the least energy that an electron has to bring for the parts at rest, with no barrier or resonance calculated, and a negative one means that the step gives out energy. Single points in PySCF, in a triple-zeta basis with diffuse functions (quadruple zeta for CCSD(T)), on ωB97X-D3(BJ) structures, with a shared spin–orbit shift and, unless the value is vertical, zero-point energy. A member may never have been made. Each ion has the lowest form that any start reached. Other isomers weren't searched for, and may lie lower. Thresholds of attachment aren't checked against measurements."], "members": [{"member": "e⁻ + BF3(thf) → BF2(thf) + F⁻", "ωB97M-V": 4.19, "PBE0-D3(BJ)": 4.0, "r²SCAN-D4": 3.96, "B2GP-PLYP-D3(BJ)": 4.05, "CCSD(T)": 4.14}, {"member": "e⁻ + AlF3(thf) → AlF2(thf) + F⁻", "ωB97M-V": 3.91, "PBE0-D3(BJ)": 3.69, "r²SCAN-D4": 3.75, "B2GP-PLYP-D3(BJ)": 3.81, "CCSD(T)": 3.88}, {"member": "e⁻ + GaF3(thf) → GaF2(thf) + F⁻", "ωB97M-V": 2.22, "PBE0-D3(BJ)": 2.21, "r²SCAN-D4": 2.22, "B2GP-PLYP-D3(BJ)": 2.28}, {"member": "e⁻ + InF3(thf) → InF2(thf) + F⁻", "ωB97M-V": 1.4, "PBE0-D3(BJ)": 1.35, "r²SCAN-D4": 1.36, "B2GP-PLYP-D3(BJ)": 1.35}], "agreement": {"margin": 0.05, "all methods": {"on_each_member's_sign": {"agree": 4, "disagree": 0}, "on_each_pair's_order": {"agree": 6, "disagree": 0}}, "PBE0-D3(BJ) against ωB97M-V": {"on_each_member's_sign": {"agree": 4, "disagree": 0}, "on_each_pair's_order": {"agree": 6, "disagree": 0}, "mean_difference": -0.118, "mean_absolute_difference_as_percent_of_the_mean_size": 4.0, "mean_absolute_difference_in_changes_between_members_as_percent_of_their_mean_size": 7.7}, "r²SCAN-D4 against ωB97M-V": {"on_each_member's_sign": {"agree": 4, "disagree": 0}, "on_each_pair's_order": {"agree": 6, "disagree": 0}, "mean_difference": -0.108, "mean_absolute_difference_as_percent_of_the_mean_size": 3.7, "mean_absolute_difference_in_changes_between_members_as_percent_of_their_mean_size": 8.1}, "B2GP-PLYP-D3(BJ) against ωB97M-V": {"on_each_member's_sign": {"agree": 4, "disagree": 0}, "on_each_pair's_order": {"agree": 6, "disagree": 0}, "mean_difference": -0.0575, "mean_absolute_difference_as_percent_of_the_mean_size": 3.0, "mean_absolute_difference_in_changes_between_members_as_percent_of_their_mean_size": 6.5}, "CCSD(T) against ωB97M-V": {"on_each_member's_sign": {"agree": 2, "disagree": 0}, "on_each_pair's_order": {"agree": 1, "disagree": 0}, "mean_difference": -0.04, "mean_absolute_difference_as_percent_of_the_mean_size": 1.0, "mean_absolute_difference_in_changes_between_members_as_percent_of_their_mean_size": 7.1}}}, {"quantity": "the threshold at 0 K of dissociative ionisation, in eV", "methods_and_checks": ["A threshold is the least energy that an electron has to bring for the parts at rest, with no barrier or resonance calculated, and a negative one means that the step gives out energy. Single points in PySCF, in a triple-zeta basis with diffuse functions (quadruple zeta for CCSD(T)), on ωB97X-D3(BJ) structures, with a shared spin–orbit shift and, unless the value is vertical, zero-point energy. A member may never have been made. Each ion has the lowest form that any start reached. Other isomers weren't searched for, and may lie lower. The check that follows covers only the members that are marked as within it. On 16 measured thresholds of dissociative ionisation (of halomethanes, three hydrides and three carbonyls), ωB97M-V is off by a mean of 0.25 eV (2.1%), which passes the limit of 3% that was set beforehand, as do its trends."], "members": [{"member": "e⁻ + BF3(thf) → BF2(thf)⁺ + F + 2 e⁻", "ωB97M-V": 11.97, "PBE0-D3(BJ)": 11.88, "r²SCAN-D4": 11.99, "B2GP-PLYP-D3(BJ)": 11.92, "CCSD(T)": 12.04}, {"member": "e⁻ + AlF3(thf) → AlF2(thf)⁺ + F + 2 e⁻", "ωB97M-V": 12.84, "PBE0-D3(BJ)": 12.74, "r²SCAN-D4": 12.88, "B2GP-PLYP-D3(BJ)": 12.83, "CCSD(T)": 12.94}, {"member": "e⁻ + GaF3(thf) → GaF2(thf)⁺ + F + 2 e⁻", "ωB97M-V": 12.34, "PBE0-D3(BJ)": 12.21, "r²SCAN-D4": 12.38, "B2GP-PLYP-D3(BJ)": 12.33}, {"member": "e⁻ + InF3(thf) → InF2(thf)⁺ + F + 2 e⁻", "ωB97M-V": 11.96, "PBE0-D3(BJ)": 11.82, "r²SCAN-D4": 11.96, "B2GP-PLYP-D3(BJ)": 11.94}], "agreement": {"margin": 0.05, "all methods": {"on_each_member's_sign": {"agree": 4, "disagree": 0}, "on_each_pair's_order": {"agree": 5, "disagree": 0, "too_close_to_tell": 1}}, "PBE0-D3(BJ) against ωB97M-V": {"on_each_member's_sign": {"agree": 4, "disagree": 0}, "on_each_pair's_order": {"agree": 5, "disagree": 0, "too_close_to_tell": 1}, "mean_difference": -0.115, "mean_absolute_difference_as_percent_of_the_mean_size": 0.9, "mean_absolute_difference_in_changes_between_members_as_percent_of_their_mean_size": 6.0}, "r²SCAN-D4 against ωB97M-V": {"on_each_member's_sign": {"agree": 4, "disagree": 0}, "on_each_pair's_order": {"agree": 5, "disagree": 0, "too_close_to_tell": 1}, "mean_difference": 0.025, "mean_absolute_difference_as_percent_of_the_mean_size": 0.2, "mean_absolute_difference_in_changes_between_members_as_percent_of_their_mean_size": 4.7}, "B2GP-PLYP-D3(BJ) against ωB97M-V": {"on_each_member's_sign": {"agree": 4, "disagree": 0}, "on_each_pair's_order": {"agree": 5, "disagree": 0, "too_close_to_tell": 1}, "mean_difference": -0.0225, "mean_absolute_difference_as_percent_of_the_mean_size": 0.2, "mean_absolute_difference_in_changes_between_members_as_percent_of_their_mean_size": 4.3}, "CCSD(T) against ωB97M-V": {"on_each_member's_sign": {"agree": 2, "disagree": 0}, "on_each_pair's_order": {"agree": 1, "disagree": 0}, "mean_difference": 0.085, "mean_absolute_difference_as_percent_of_the_mean_size": 0.7, "mean_absolute_difference_in_changes_between_members_as_percent_of_their_mean_size": 3.4}}}, {"quantity": "the threshold at 0 K of dissociative attachment, with the electron on what remains, in eV", "methods_and_checks": ["A threshold is the least energy that an electron has to bring for the parts at rest, with no barrier or resonance calculated, and a negative one means that the step gives out energy. Single points in PySCF, in a triple-zeta basis with diffuse functions (quadruple zeta for CCSD(T)), on ωB97X-D3(BJ) structures, with a shared spin–orbit shift and, unless the value is vertical, zero-point energy. A member may never have been made. Each ion has the lowest form that any start reached. Other isomers weren't searched for, and may lie lower. Thresholds of attachment aren't checked against measurements."], "members": [{"member": "e⁻ + BF3(thf) → BF2(thf)⁻ (as loosely held pieces) + F", "note": "BF2(thf)⁻ has 1 stretched or broken B–O bond (4.94 Å). Without the long bond, its pieces are BF2 (Hirshfeld charge -0.83) and C4H8O (Hirshfeld charge -0.17). So this value isn't comparable with an intact ion's.", "ωB97M-V": 6.49, "PBE0-D3(BJ)": 6.49, "r²SCAN-D4": 6.64, "B2GP-PLYP-D3(BJ)": 6.61, "CCSD(T)": 6.55}, {"member": "e⁻ + AlF3(thf) → AlF2(thf)⁻ (as loosely held pieces) + F", "note": "AlF2(thf)⁻ has 1 stretched or broken Al–O bond (5.38 Å). Without the long bond, its pieces are AlF2 (Hirshfeld charge -0.88) and C4H8O (Hirshfeld charge -0.11). So this value isn't comparable with an intact ion's.", "ωB97M-V": 5.88, "PBE0-D3(BJ)": 5.76, "r²SCAN-D4": 6.04, "B2GP-PLYP-D3(BJ)": 6.06, "CCSD(T)": 6.01}, {"member": "e⁻ + GaF3(thf) → GaF2(thf)⁻ (as loosely held pieces) + F", "note": "GaF2(thf)⁻ has 1 stretched or broken Ga–O bond (5.36 Å). Without the long bond, its pieces are GaF2 (Hirshfeld charge -0.86) and C4H8O (Hirshfeld charge -0.14). So this value isn't comparable with an intact ion's.", "ωB97M-V": 3.15, "PBE0-D3(BJ)": 3.13, "r²SCAN-D4": 3.3, "B2GP-PLYP-D3(BJ)": 3.39}, {"member": "e⁻ + InF3(thf) → InF2(thf)⁻ (as loosely held pieces) + F", "note": "InF2(thf)⁻ has 1 stretched or broken In–O bond (5.57 Å). Without the long bond, its pieces are InF2 (Hirshfeld charge -0.84) and C4H8O (Hirshfeld charge -0.16). So this value isn't comparable with an intact ion's.", "ωB97M-V": 2.08, "PBE0-D3(BJ)": 1.97, "r²SCAN-D4": 2.12, "B2GP-PLYP-D3(BJ)": 2.06}], "agreement": {"margin": 0.05, "all methods": {"on_each_member's_sign": {"agree": 4, "disagree": 0}, "on_each_pair's_order": {"agree": 6, "disagree": 0}}, "PBE0-D3(BJ) against ωB97M-V": {"on_each_member's_sign": {"agree": 4, "disagree": 0}, "on_each_pair's_order": {"agree": 6, "disagree": 0}, "mean_difference": -0.0625, "mean_absolute_difference_as_percent_of_the_mean_size": 1.4, "mean_absolute_difference_in_changes_between_members_as_percent_of_their_mean_size": 2.8}, "r²SCAN-D4 against ωB97M-V": {"on_each_member's_sign": {"agree": 4, "disagree": 0}, "on_each_pair's_order": {"agree": 6, "disagree": 0}, "mean_difference": 0.125, "mean_absolute_difference_as_percent_of_the_mean_size": 2.8, "mean_absolute_difference_in_changes_between_members_as_percent_of_their_mean_size": 2.3}, "B2GP-PLYP-D3(BJ) against ωB97M-V": {"on_each_member's_sign": {"agree": 4, "disagree": 0}, "on_each_pair's_order": {"agree": 6, "disagree": 0}, "mean_difference": 0.13, "mean_absolute_difference_as_percent_of_the_mean_size": 3.2, "mean_absolute_difference_in_changes_between_members_as_percent_of_their_mean_size": 5.3}, "CCSD(T) against ωB97M-V": {"on_each_member's_sign": {"agree": 2, "disagree": 0}, "on_each_pair's_order": {"agree": 1, "disagree": 0}, "mean_difference": 0.095, "mean_absolute_difference_as_percent_of_the_mean_size": 1.5, "mean_absolute_difference_in_changes_between_members_as_percent_of_their_mean_size": 11.5}}}]}